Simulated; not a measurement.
{"formula": "Ga0.625Mo0.375N", "space_group": "P6_3mc", "property": "random alloy", "of": {"alloy": "Ga1-xMoxN", "x": 0.375}, "method": {"name": "r²SCAN on a special quasirandom cell of 64 atoms, at 0 K and without the entropy of mixing; the gap is HSE06's without spin–orbit coupling, from that cell's highest filled level to its lowest empty one", "program": "The DFT code, and icet 4.0 for the arrangement"}, "notes": ["The gap is that of one small arrangement, whose outermost levels may lie on a few atoms, so it can differ in a larger cell.", "Ga and Mo differ by an odd number of valence electrons. The cell has no spin and no defect to compensate that, where a real alloy may trap or compensate its carriers.", "The distances are means over each shared site's 4 nearest atoms in the structure that is given, and leave out any bond that the cell has formed since.", "The formation energy is relative to α-Ga, bcc Mo and N₂ molecules.", "Our list of phases has no other structure of this formula, so none was compared."], "caution": "Some of these results are doubtful; see the notes after them.", "structure": {"cell": {"a": 3.211, "c": 5.328}, "sites": [[{"Ga": 0.625, "Mo": 0.375}, "2b", "1/3", "2/3", 0], ["N", "2b", "1/3", "2/3", 0.3714]], "relaxed_in": "r²SCAN", "starting_structure": "one between the relaxed GaN and MoN, both begun in the structure of GaN, which is a calculated one from the Materials Project"}, "values": {"band_gap_eV": 0.63, "mixing_energy_meV_per_atom": 169.7, "interaction_parameter_eV_per_shared_site": 1.448, "formation_energy_eV_per_atom": -0.321, "density_g_per_cm3": 6.53, "volume_Å3_per_atom": 11.89, "volume_above_vegards_law_percent": 2.8, "mean_lengths_of_the_given_structures_bonds_Å": {"Ga–N": 1.97, "Mo–N": 2.08}}, "ground_state": {"method": "r²SCAN", "program": "dft", "energy_above_hull_meV_per_atom": 296}, "notes_on_the_results": {"notes": ["The cell didn't keep the structure that is given, since its atoms lie 0.29 Å (rms) from their sites, so its values are those of a distorted form.", "MoN keeps this space group, but differs much from GaN in its atoms' places or its cell's shape, and the mixing energy and Vegard's law are taken from that form.", "Among measured and predicted phases the hull is of GaN (P6_3mc), Mo5N6 (P6_3/mcm) and Mo3Ga (Pm-3n), and lies 126 meV per atom below those end members.", "Neither end member was found to have moments, and the cell was calculated without spin. Another cell, which was started with parallel spins on Mo, gave a mixing energy of 172.4 meV per atom, at x = 0.375.", "Two Mo atoms in the cell lie only 2.42 Å apart, against 2.97 for the nearest two of Ga, so its values may be those of bonded pairs.", "The structure is the supercell's average, in GaN's symmetry, and the atoms lie up to 0.69 Å from its sites. A learned potential took the relaxation's first steps, and DFT finished it."], "on_the_method": {"known_error": "In our tests on 27 semiconductors to which it gave under 1 eV, HSE06 missed the measured gap by 0.2 eV on average."}}, "run_times": {"this_property": ["r²SCAN single point, 14 runs: from 4 s (4 atoms, 245 k-points, spin-polarised) to 17 s (4 atoms, 2,000 k-points) on 4 vCPUs, summing to 2.2 min.", "r²SCAN single point, 2 runs (64 atoms, 5×5×5 k-mesh): 3.6 min and 11 min (spin-polarised) on 16 vCPUs (AMD EPYC).", "r²SCAN relaxation, 6 runs (4 atoms): from 4 s (245 k-points, 4 steps) to 23 s (864 k-points, spin-polarised, 9 steps) on 4 vCPUs, summing to 82 s.", "r²SCAN relaxation, 3 runs: from 10 s (4 atoms, 5,324 k-points, 6 steps) to 12 min (64 atoms, 4×4×4 k-mesh, spin-polarised, 6 steps) on 16 vCPUs (AMD EPYC), summing to 16 min.", "r²SCAN single point with band energies, 3 runs (4 atoms): from 5 s (245 k-points, bands at 3 k-points) to 10 s (1,183 k-points, bands at 330 k-points) on 4 vCPUs, summing to 22 s.", "r²SCAN single point with band energies, 3 runs (64 atoms, 36 k-points): from 1.8 min (bands at 30 k-points) to 4.1 min (bands at 126 k-points) on 16 vCPUs (AMD EPYC), summing to 9.1 min.", "The learned potential PET-MAD, first guess at the structure, which DFT may not use (4 atoms): 14 s on 4 vCPUs (AMD EPYC).", "The learned potential PET-OMat, relaxations of the shaken end members, with the choice of their supercell (64 atoms): 38 s on 4 vCPUs (AMD EPYC).", "icet and the learned potential PET-OMat, search for a special quasirandom structure, and its relaxation to start DFT from (64 atoms): 65 s on 4 vCPUs (AMD EPYC).", "r²SCAN relaxation, unconverged, 10 runs (64 atoms, 4×4×4 k-mesh): from 4.8 min (7 steps) to 22 min (spin-polarised, 6 steps) on 16 vCPUs, summing to 91 min.", "HSE06 single point with band energies, 2 runs (64 atoms, 12 k-points): 3.6 min (bands at 4 k-points) and 7.3 min (bands at 14 k-points) on 32 vCPUs (AMD EPYC).", "HSE06 single point (64 atoms, 12 k-points): 12 min on 32 vCPUs (AMD EPYC).", "Together these used 48 vCPU-hours.", "Its runs, timed or not, include those on its pure end members."]}}